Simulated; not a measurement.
{"formula": "Y3Rh9Sn3P2", "space_group": "P-62m", "property": "band gap", "method": {"name": "HSE06, without phonons or spin–orbit coupling, but for the values that name the coupling", "program": "dft", "known_error": "In our tests HSE06 closed several narrow gaps, of up to 0.3 eV, and an optical one of 0.75 eV. A zero can also be false where the real crystal has a lower symmetry."}, "values": {"band_gap_eV": 0.0, "band_gap_with_spin_orbit_eV": 0.0}, "structure": {"cell": {"a": 9.664, "c": 3.531}, "sites": [["Y", "3f", 0.3988, 0, 0], ["Rh", "3g", 0.1652, 0, 0.5], ["Rh", "6k", 0.1858, 0.6997, 0.5], ["Sn", "3f", 0.76, 0, 0], ["P", "2c", "1/3", "2/3", 0]], "relaxed_in": "r²SCAN", "starting_structure": "a guess, made by putting other elements into another crystal's structure, and relaxing or resizing it with learned potentials"}, "ground_state": {"method": "r²SCAN", "program": "dft", "energy_above_hull_meV_per_atom": 0, "band_gap_eV": 0.0, "band_gap_with_spin_orbit_eV": 0.0, "magnetic_order": "none"}, "notes_on_the_results": {"notes": ["When HSE06 is made self-consistent with spin–orbit coupling, there is still no gap."]}, "run_times": {"this_property": ["HSE06 single point with band energies (17 atoms, 72 k-points, bands at 5 k-points): 88 s on 16 vCPUs (AMD EPYC).", "r²SCAN+SOC single point with band energies (17 atoms, 160 k-points, with a search for the band edges over many further k-points): 35 s on 16 vCPUs (AMD EPYC).", "HSE06+SOC single point with band energies (17 atoms, 72 k-points, bands at 4 k-points): 18 min on 16 vCPUs (AMD EPYC).", "Together these used 5.3 vCPU-hours."]}}